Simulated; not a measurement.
{"formula": "K3Gd(PO4)2", "space_group": "P2_1/m", "property": "lattice thermal conductivity", "of": {"temperature_K": 600}, "method": {"name": "the phonons' Boltzmann equation with three-phonon, four-phonon and isotope scattering but none by spins, and wave-like tunnelling between branches, on forces from r²SCAN", "program": "The DFT code, phono3py 4.13 and FourPhonon 1.3, with our own scripts for the force constants", "known_error": "In our tests near 300 K, some in PBEsol, crystals that were too anharmonic for this method or had imaginary modes came out at 0.3 to 4 times the measured value."}, "notes": ["The forces are those of the ferromagnetic state that was calculated, at 0 K. Heat that the spins carry is left out, and so is their scattering of phonons. That scattering would lower the lattice's part, above all where the spins are disordered. In our test at 300 K, MnF₂, MnO and MnTe, and NiO and Fe₂O₃ with a U, came out at 0.7 to 1.4 times their measured conductivities, but Cr₂O₃ at 3.4 times.", "An element's sites are numbered in the order in which the structure lists them.", "Wavevectors q are in the reciprocal axes of the conventional cell.", "The remaining notes are on the crystal's structure and ground state.", "The gap in r²SCAN is typically 20 to 30% too narrow, by our tests.", "r²SCAN can choose the wrong magnetic order, or give one to a crystal that really has none."], "caution": "Some of these results are doubtful; see the notes after them.", "structure": {"cell": {"a": 7.394, "b": 5.634, "c": 9.44, "beta": 90.82}, "sites": [["K", "2e", 0.0059, 0.25, 0.1906], ["K", "2e", 0.299, 0.25, 0.918], ["K", "2e", 0.8642, 0.25, 0.5908], ["Gd", "2e", 0.5064, 0.25, 0.2904], ["P", "2e", 0.3104, 0.25, 0.5734], ["P", "2e", 0.7321, 0.25, 0.9116], ["O", "2e", 0.2164, 0.25, 0.4258], ["O", "2e", 0.515, 0.25, 0.546], ["O", "2e", 0.6744, 0.25, 0.0684], ["O", "2e", 0.9374, 0.25, 0.8984], ["O", "4f", 0.2562, 0.0264, 0.6578], ["O", "4f", 0.3471, 0.5266, 0.1627]], "relaxed_in": "r²SCAN", "starting_structure": "a measured one from the Crystallography Open Database"}, "values": {"conductivity_W_per_m_K": null}, "ground_state": {"method": "r²SCAN", "program": "dft", "energy_above_hull_meV_per_atom": 0, "magnetic_order": "ferromagnetic", "kind_of_order_is_decided_in_this_method": false}, "notes_on_the_results": {"notes": ["The conductivity isn't settled, since the calculation gives its phonons a mean width of 9.2% of their frequencies, which is too wide for the method, whose limit is 8%. That width may be the method's error, since the crystal has stiff bonds, with phonons up to 1121 cm⁻¹, and where such bonds swing, as in a molecular ion, this method can overstate four-phonon scattering. Without four-phonon scattering, whose calculated rates are unsure once they are so high, the mean width would be 4.2%. The fitted force constants give no imaginary phonon.", "The solution itself came to 0.84 W/(m K), as a mean over directions. That and the figures below may be far off, and count as no values. In our tests, crystals that were too anharmonic mostly came out at 0.4 to 0.9 times their measured conductivities, but CuI at 4 times. The force constants were fitted to the forces in 70 randomly displaced supercells, with Born charges found by perturbation theory with PBEsol, on the crystal as relaxed in that.", "By direction, the solution came to 0.71 W/(m K) along a, 0.95 along b and 0.86 along c.", "The heat capacity is 2.63 MJ/(m³ K). In displacements as large as classical thermal motion's, the cubic forces are 21% of the harmonic ones. The strongest bonds set that figure, which says little of a loosely held atom. Over all the modes, most of which carry little heat, the phonons' widths are on average 9.2% of their frequencies, and would be 4.2% without four-phonon scattering. Four-phonon collisions make 26% of the scattering of those that carry the heat.", "Half of the heat is carried by phonons below 52 cm⁻¹, and nine tenths below 241, in a spectrum that reaches 1121 and whose widest gap runs from 607 to 929. Half is carried by free paths of over 3.8 nm, in modes that hold 0.64% of the heat capacity. Half is carried by phonons that are faster than 2.6 km/s, and half by those that live longer than 1.5 ps. These medians follow whichever modes still carry the heat, so more scattering can raise them.", "By frequency, in steps of 100 cm⁻¹ from zero, the shares of the heat are 77, 11, 4, 0, 1 and 3%, with 4% above 600. By branch, counted from the lowest at each wavevector, the first 6 carry 20, 25, 11, 17, 1 and 3%, and the other 78 together 24%.", "These are the 8 modes with the largest shares of the heat on this mesh of 175 wavevectors, each with its number of equivalent wavevectors, its frequency, speed and lifetime, and their joint share: branch 4 at q = (0, 0, 1/5), ×2, 42 cm⁻¹, 5.7 km/s, 3.8 ps, 5.7%; branch 4 at q = (1/5, 0, 0), ×2, 43 cm⁻¹, 4.4 km/s, 2.8 ps, 3.4%; branch 1 at q = (0, 1/7, 1/5), ×4, 30 cm⁻¹, 2.8 km/s, 4.1 ps, 3.1%; branch 2 at q = (0, 0, 1/5), ×2, 19 cm⁻¹, 2.8 km/s, 8.1 ps, 2.9%; branch 2 at q = (0, 1/7, 1/5), ×4, 35 cm⁻¹, 3.1 km/s, 2.9 ps, 2.7%; branch 2 at q = (0, 1/7, 0), ×2, 23 cm⁻¹, 2.8 km/s, 5.9 ps, 2.7%; branch 2 at q = (1/5, 0, 0), ×2, 25 cm⁻¹, 2.7 km/s, 5.3 ps, 2.5%; branch 3 at q = (0, 1/7, 0), ×2, 42 cm⁻¹, 4.3 km/s, 2.0 ps, 2.2%. The modes nearest Γ also stand for the longer waves that the mesh misses, so their shares, and those of the lowest frequencies, depend on the mesh. The four-phonon rates are sampled at random, so the lifetime and share of a mode that is scattered mostly that way can be far off.", "It would be 26% higher without four-phonon scattering, the same with one isotope of each element, and the same by relaxation times, which treat every collision as resisting the flow. Tunnelling between modes gives 53% of it, or 0.44 W/(m K), which is left out of the shares of the heat above. Our own correction for the longest sound waves, which phono3py's mesh samples poorly, gives 8% of the conductivity. In grains of 100 nm, whose walls scatter every phonon, it is 0.81 W/(m K), or 96% as much. That includes 0.45 W/(m K) of tunnelling, which was calculated again with the walls' scattering added to the modes' widths. Of the heat in those grains, tunnelling aside, half is carried below 53 cm⁻¹ and nine tenths below 254, and the lowest three branches carry 55%. With tunnelling, the conductivity within such a grain is 0.69 W/(m K) along a, 0.93 along b and 0.83 along c. Tunnelling isn't calculated again for the mean values without four-phonon scattering and with one isotope of each element, but is held at 0.44 W/(m K).", "By the fitted force constants, the lowest optical mode at Γ is 31 cm⁻¹, moving the atoms mostly along b, with 72% of its kinetic energy on O (48% on O2 and 19% on O5) and 13% on Gd; and the lowest mode of the waves that double the cell, at q = (0, 0, 1/2), is 33 cm⁻¹, moving the atoms mostly along b, with 69% of its kinetic energy on O (46% on O2 and 21% on O5), 17% on K (12% on K3) and 14% on P (14% on P1). Under 40 cm⁻¹ the fit can be off by tens of cm⁻¹, and can hide a weak instability. A mode can be low because its atoms are heavy, so these shares needn't show which atom is held most loosely.", "At 600 K its phonons are strongly damped. Heat then also shifts their frequencies, which is left out, and can change the value by a third or more. The widths and the four-phonon share may be too high, and the conductivity too low, since the crystal has stiff bonds, with phonons up to 1121 cm⁻¹, and where such bonds swing, as in a molecular ion, this method can overstate four-phonon scattering.", "In its harmonic spectrum, by frozen waves, a mode at Γ or on the zone's boundary is too soft, beside the calculation's noise, to be sure of its frequency or that it's real.", "The remaining notes are on the crystal's structure and ground state.", "The magnetic order is undecided, since the lowest states are too close to rank with confidence."]}, "run_times": {"this_property": ["Drawing of randomly displaced supercells: 4 s on 4 vCPUs (AMD EPYC).", "r²SCAN single point, 74 runs (spin-polarised): from 19 s (84 atoms, 3 k-points) to 87 s (140 atoms, 6 k-points) on 16 vCPUs, summing to 51 min.", "PBEsol single point (28 atoms, 24 k-points, spin-polarised): 27 s on 4 vCPUs (AMD EPYC).", "PBEsol single point (28 atoms, 96 k-points, spin-polarised): 24 s on 16 vCPUs (AMD EPYC).", "PBEsol relaxation (28 atoms, 24 k-points, spin-polarised, 5 steps): 12 s on 16 vCPUs (AMD EPYC).", "PBEsol single point with band energies, 3 runs (28 atoms, 96 k-points, spin-polarised): from 23 s (bands at 27 k-points) to 37 s (bands at 63 k-points) on 16 vCPUs (AMD EPYC), summing to 95 s.", "PBEsol DFPT permittivity and Born charges with their ground state (28 atoms, 24 k-points, further k-points of its own for the field's response, spin-polarised): 62 s on 16 vCPUs (AMD EPYC).", "phono3py and FourPhonon, phonon Boltzmann transport with three-phonon scattering and randomly sampled four-phonon processes, after a fit of force constants to given forces (28 atoms, 175 three-phonon q-points): 13 min on 16 vCPUs (AMD EPYC).", "Together these used 18 vCPU-hours."]}}